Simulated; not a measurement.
{"formula": "NbO2Cl", "space_group": "Pnma", "property": "refractive index and optical absorption", "method": {"name": "r²SCAN+rVV10 by independent particles, moved to HSE06's gap, without excitons, local fields, phonons or spin–orbit coupling", "program": "dft", "known_error": "In our tests on 54 crystals with direct gaps over 1.2 eV, it missed the refractive index measured below the gap by 3% on average, while Abbe numbers were about a quarter too high, and absorption near the edge was often only half the measured."}, "notes": ["Local fields would lower the index and the absorption most for light polarised perpendicular to its layers. In our tests on four layered semiconductors, that index less the one within the layers was 0.2 to 0.6 too high, so a large birefringence may be half the real one, and a small one many times too small or of the wrong sign.", "The onsets share the error of HSE06's gap. In our tests on 25 oxides of early transition metals to which it gave 2 to 4 eV, HSE06 missed the measured gap, mostly an edge of absorption, by 0.4 eV on average, and was usually too wide.", "Coordinates of k are in the reciprocal axes of the conventional cell.", "The remaining notes are on the crystal's structure and ground state.", "The gap in r²SCAN+rVV10 is typically 20 to 30% too narrow, by our tests."], "structure": {"cell": {"a": 18.184, "b": 3.625, "c": 3.858}, "sites": [["Nb", "4c", 0.0794, 0.25, 0.0224], ["O", "4c", 0.0906, 0.25, 0.4861], ["O", "4c", 0.4652, 0.25, 0.4579], ["Cl", "4c", 0.3169, 0.25, 0.4867]], "relaxed_in": "r²SCAN+rVV10", "starting_structure": "a calculated one from the Alexandria database"}, "values": {"refractive_index_at_long_wavelengths": 2.22, "electronic_permittivity": 4.95, "refractive_index_at_589_nm": 2.31, "refractive_index_at_589_nm_by_polarisation": {"along a": 2.21, "along b": 2.32, "along c": 2.41}, "birefringence_at_long_wavelengths": 0.172, "birefringence_at_589_nm": 0.203, "abbe_number": 18, "onset_of_direct_absorption_at_1_per_μm_eV": 3.56, "onset_above_band_gap_eV": 0.11, "onset_of_direct_absorption_at_10_per_μm_eV": 3.89, "direct_absorption_at_589_nm_per_μm": 0, "efficiency_of_an_ideal_solar_cell_0.5_μm_thick_by_direct_absorption_percent": 0.9}, "ground_state": {"method": "r²SCAN+rVV10", "program": "dft", "energy_above_hull_meV_per_atom": 11, "magnetic_order": "none"}, "notes_on_the_results": {"notes": ["Every transition is moved up by 0.83 eV, which makes the least direct gap 3.46 eV, as in HSE06. That is also its band gap, to within 0.02 eV.", "The transition across r²SCAN+rVV10's least direct gap, at a point near k = (0.17, 0, 0), is weak: its Kane energy 2|p|²/m is 0.01 eV, as a mean over polarisations (0.00 along a, 0.04 along b and 0.00 along c). Several states lie at each end, and the Kane energy is summed over those at one end. The first transition at that point whose mean Kane energy is 1 eV or more lies 0.82 eV higher.", "Some polarisation reaches 1 per μm at 3.53 eV, and at 3.77 eV all of them do, a spread of 0.24 eV. By axis, it is first reached at 3.58 eV along a, 3.53 eV along b and 3.77 eV along c.", "Up to 10 eV, the mean ε₂, smoothed by 0.1 eV, has a peak of 6.6 at 7.4 eV."]}, "run_times": {"this_property": ["HSE06 single point with band energies (16 atoms, 50 k-points, bands at 11 k-points): 50 s on 16 vCPUs (Intel Xeon).", "r²SCAN+rVV10 single point with independent-particle optics (16 atoms, 64 k-points, 16-point k-mesh for the optics, 137 bands, k·p interpolation between the k-points): 1.8 min on 4 vCPUs (Intel Xeon).", "r²SCAN+rVV10 single point with independent-particle optics (16 atoms, 64 k-points, 1 k-point for the optics, 47 empty bands): 51 s on 4 vCPUs (Intel Xeon).", "Together these used 24 vCPU-minutes."]}}